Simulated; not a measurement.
{"formula": "C20H10Br2O5", "space_group": "Cc", "property": "Bader charges", "method": {"name": "r²SCAN+rVV10, with Bader's analysis of the density", "program": "our DFT code", "known_error": "In our tests on over 100 crystals, our DFT code's and VASP's mean charges of an element differed by 0.01 e in the median, and by about 0.3 e at most, in perchlorates, where our DFT code's match a calculation with all the electrons."}, "notes": ["Sites are numbered by element in the order of the structure's list, and are given only where an element's atoms differ by 0.05 e or more.", "A Bader charge is not an oxidation state: in a salt it's usually smaller, and in an alloy it also counts how the atoms share the space.", "Our own script averages the atoms' charges, and gives any maximum of the density on a bond between two like atoms of a non-metal or metalloid to those atoms.", "The remaining notes are on the crystal's structure and ground state.", "In a crystal of molecules, the gap in r²SCAN+rVV10 was typically 35 to 45% narrower than by G₀W₀ in our tests."], "values": {"mean_charges_e": {"C": 0.23, "H": 0.12, "O": -1.16, "Br": -0.05}, "charges_of_unlike_sites_e": {"C1": 0.48, "C2": 0.05, "C3": 0.04, "C4": 0.02, "C5": -0.06, "C6": -0.06, "C7": 0.02, "C8": 0.07, "C9": 0.44, "C10": 0.44, "C11": 0.06, "C12": 0.49, "C13": 0.43, "C14": 0.42, "C15": 0.44, "C16": 0.04, "C17": 0.04, "C18": 0.42, "C19": 0.43, "C20": 0.44, "H1": 0.12, "H2": 0.12, "H3": 0.12, "H4": 0.13, "H5": 0.1, "H6": 0.13, "H7": 0.13, "H8": 0.11, "H9": 0.15, "H10": 0.11}, "mean_basin_volumes_Å3": {"C": 10.3, "H": 6.2, "O": 14.9, "Br": 35.4}}, "structure": {"cell": {"a": 7.705, "b": 15.893, "c": 13.757, "beta": 99.14}, "sites": [["C", "4a", 0, 0.0065, 0], ["C", "4a", 0.0339, 0.4637, 0.0392], ["C", "4a", 0.0355, 0.4211, 0.9463], ["C", "4a", 0.037, 0.3565, 0.1832], ["C", "4a", 0.055, 0.0712, 0.4776], ["C", "4a", 0.0695, 0.2831, 0.849], ["C", "4a", 0.0938, 0.4319, 0.1382], ["C", "4a", 0.1036, 0.3379, 0.9327], ["C", "4a", 0.1357, 0.3523, 0.2744], ["C", "4a", 0.1474, 0.0468, 0.6356], ["C", "4a", 0.1523, 0.1071, 0.5654], ["C", "4a", 0.1614, 0.2109, 0.8704], ["C", "4a", 0.1825, 0.2631, 0.5381], ["C", "4a", 0.2214, 0.4662, 0.2063], ["C", "4a", 0.2184, 0.2934, 0.9993], ["C", "4a", 0.2418, 0.1876, 0.5772], ["C", "4a", 0.4103, 0.2046, 0.6361], ["C", "4a", 0.4371, 0.2888, 0.6278], ["C", "4a", 0.4621, 0.0405, 0.0159], ["C", "4a", 0.4652, 0.0231, 0.3755], ["H", "4a", 0.0468, 0.1705, 0.1531], ["H", "4a", 0.0623, 0.2824, 0.4927], ["H", "4a", 0.1407, 0.308, 0.334], ["H", "4a", 0.1757, 0.1538, 0.8307], ["H", "4a", 0.2006, 0.0435, 0.7128], ["H", "4a", 0.2852, 0.308, 0.0721], ["H", "4a", 0.3026, 0.4788, 0.7057], ["H", "4a", 0.4298, 0.0924, 0.06], ["H", "4a", 0.4232, 0.4453, 0.4583], ["H", "4a", 0.446, 0.0247, 0.2963], ["O", "4a", 0.0569, 0.0221, 0.0971], ["O", "4a", 0.2485, 0.4185, 0.2895], ["O", "4a", 0.2535, 0.2167, 0.9631], ["O", "4a", 0.2994, 0.3252, 0.5686], ["O", "4a", 0.4197, 0.0496, 0.9167], ["Br", "4a", 0.0161, 0.1216, 0.3531], ["Br", "4a", 0.4305, 0.1943, 0.2276]], "relaxed_in": "r²SCAN+rVV10", "starting_structure": "a measured one from the Crystallography Open Database"}, "ground_state": {"method": "r²SCAN+rVV10", "program": "our DFT code", "energy_above_hull_meV_per_atom": 397, "magnetic_order": "none"}, "notes_on_the_results": {"notes": ["The remaining notes are on the crystal's structure and ground state.", "Its volume ends 6% smaller than in the measured structure from which it began. The calculation leaves out thermal and zero-point expansion."]}, "run_times": {"this_property": ["Our DFT code, r²SCAN+rVV10 single point with Bader charges (74 atoms, 60 k-points): 86 s on 16 vCPUs (Intel Xeon)."]}}